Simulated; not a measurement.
{"material": "amorphous SiO₂/largely crystalline HfO₂ with an oxide layer of 75% Ta and 25% Lu", "family": "dipole layers between amorphous silica and largely crystalline hafnia", "design": {"dopant": "Lu", "codopant": "Ta", "share": 75}, "added_cations_1e14_per_cm2": {"Lu": 1.81, "Ta": 5.44}, "method": "Learned potentials made this structure. NEP89 quenched the two films, and PET-MAD relaxed them, and then, with every mass set to 25 u, melted the middle of the stack at 5000 K, held it at 3200 K for 4.5 ps, cooled it to 1400 K in 9 ps and then to 100 K, and relaxed it. r²SCAN at 500 eV (PAW, Γ point, dipole correction) then relaxed it for up to 12 steps, towards 0.12 eV/Å. Atoms tagged 0 stayed where the potentials put them, and those tagged 2 moved as one body. The undoped stacks' and crystalline oxides' values were calculated beforehand in the DFT code, with the same PAW files. A threshold shift is the vacuum step of a blank, which is the same stack with a layer of HfO₂, less this stack's.", "check_against_measurements": "This method missed its check: for six elements, differences between mean shifts were 0.32 V off, where 0.25 was allowed and predicting no change gives 0.44. That supports a large change's direction, and not its size. The other quantities are unchecked. No measured shift was compared for Lu.", "limits": "There is no silicon channel, gate metal or fixed charge, and the layer was put at the interface by hand. The potentials have no explicit long-range electrostatics. PET-MAD's energies favour large dipoles more than r²SCAN's do, so it probably exaggerates differences between layers. The slab's free faces can set its gap. The melt's height is fixed by an assumed volume for each oxide, which the added thickness mostly repeats.", "note": "This is one small glass. Its step scatters from glass to glass by 0.6 to 1.2 V, depending on the layer, so only the mean of many is a prediction. A state's shares are as the DFT code divides it among the atoms, and another division would give other shares.", "zero_of_the_shifts": "The blank only adds HfO₂ to HfO₂, which should shift nothing, yet its vacuum step lies 0.26 ± 0.05 V from that of the stack with no layer, for an unknown cause. So the zero of these shifts is unsure by about that much, and those from the blank were mostly more negative than the measured ones.", "threshold_shift_of_all_cells_V": {"mean": 0.035, "standard_error": 0.078, "cells": 127, "mean_from_the_stack_with_no_layer": 0.296}, "r2SCAN": {"vacuum_step_hafnia_less_silica_eV": -1.782, "slab_gap_eV": 4.062, "highest_filled_state_shares": {"Si": 0.0, "O": 0.94, "Hf": 0.06, "Ta": 0.0, "Lu": 0.0}, "lowest_empty_state_shares": {"Si": 0.0, "O": 0.41, "Hf": 0.12, "Ta": 0.46, "Lu": 0.01}, "threshold_shift_V": -0.31, "largest_force_left_eV_per_angstrom": 0.078, "dopants": {"Lu": {"effective_coordination_number": 4.97, "oxygen_bond_angstrom": 2.17, "share_of_its_oxygens_on_Si": 0.44, "share_of_its_oxygens_on_Hf": 0.22}, "Ta": {"effective_coordination_number": 4.56, "oxygen_bond_angstrom": 1.901, "share_of_its_oxygens_on_Si": 0.28, "share_of_its_oxygens_on_Hf": 0.44}}, "Si_O_Si_bridges": 42, "oxygens_on_one_Si": 12, "O_O_bonds": 0}, "structure_from_the_learned_potentials": {"cell_angstrom": [10.5, 10.5, 30.0], "elements": "Si O Si Si Si O O O O Si O O Si O O O O O Si O O Si O O Si Si O Si O Si O O O O Si O O Si O Si O O O Si Si O Si Si Si O Si O O O Si O O O O O O O O Si O O O O O Si O O O Hf Hf Hf Hf Hf Hf O Hf O Hf O O O O O Hf Hf O O O O Hf O O O Hf O O O O O Hf O O O O Hf Hf Hf Hf O O O O O O O O Hf O Hf O O O Hf O O O O Hf O O O O Hf O Hf O O Hf O O O Ta O Ta Ta Lu O Ta O O O O O O Lu Ta Ta O O O O O O O O", "tags": "11110110001110111110001100100110001001000111100100111100011001000011011112122121111121212221122221111212121121221211221111211221112211222222122211111111111111111111111111", "positions_angstrom": [[0.443, 7.189, 11.226], [9.036, 1.957, 12.313], [6.408, 5.626, 14.206], [2.666, 7.92, 9.492], [8.864, 7.868, 6.553], [0.416, 3.641, 12.591], [1.93, 7.772, 10.917], [5.533, 2.681, 6.891], [7.373, 4.471, 6.251], [2.384, 2.802, 9.106], [3.312, 1.272, 13.447], [9.244, 3.919, 10.472], [5.723, 4.016, 11.653], [10.433, 10.126, 8.781], [5.172, 10.415, 10.724], [8.61, 1.306, 9.882], [9.67, 7.732, 10.361], [3.237, 1.604, 9.861], [8.203, 7.538, 9.649], [9.747, 3.645, 5.602], [7.304, 3.575, 8.695], [9.928, 2.061, 5.982], [3.637, 3.446, 14.988], [2.258, 9.279, 13.58], [4.35, 5.27, 9.01], [6.373, 3.944, 7.401], [3.257, 9.404, 9.42], [0.784, 9.171, 7.769], [3.167, 4.187, 8.891], [1.302, 7.983, 13.944], [0.632, 5.612, 10.936], [6.188, 0.344, 5.872], [8.029, 0.079, 7.717], [1.421, 7.861, 8.455], [0.258, 4.057, 11.034], [2.064, 2.247, 7.643], [4.922, 0.519, 8.224], [4.255, 2.558, 13.769], [10.311, 8.581, 6.632], [8.949, 4.845, 6.383], [3.718, 6.763, 9.09], [9.001, 1.073, 21.031], [6.499, 5.006, 12.714], [8.47, 4.58, 9.232], [4.114, 0.258, 9.582], [1.906, 10.106, 7.086], [2.13, 1.106, 6.509], [7.862, 1.612, 11.279], [5.07, 1.144, 6.724], [5.334, 5.141, 7.742], [6.36, 9.528, 11.385], [5.864, 8.752, 12.671], [4.97, 8.899, 20.865], [7.823, 5.962, 9.784], [7.746, 10.481, 6.111], [3.649, 1.097, 5.926], [9.071, 6.394, 5.878], [5.186, 4.862, 10.373], [4.41, 3.416, 12.406], [9.815, 1.931, 7.611], [0.899, 1.515, 5.511], [6.717, 2.774, 11.256], [9.45, 4.824, 7.94], [9.256, 0.728, 8.55], [8.181, 7.773, 8.038], [7.981, 8.925, 5.672], [2.17, 6.785, 14.466], [7.379, 0.192, 11.86], [8.751, 1.072, 5.394], [2.248, 0.286, 14.144], [7.109, 8.517, 10.324], [1.138, 3.111, 10.07], [3.314, 6.274, 18.979], [7.042, 9.097, 24.177], [7.895, 5.803, 16.549], [8.792, 6.512, 23.078], [5.29, 1.261, 23.075], [3.508, 4.941, 20.379], [5.29, 6.51, 23.079], [7.238, 0.554, 19.287], [7.162, 4.949, 20.437], [5.057, 2.13, 16.864], [8.644, 2.14, 19.325], [5.333, 5.671, 20.855], [1.789, 10.392, 24.546], [6.83, 10.486, 15.558], [0.045, 5.104, 22.598], [1.774, 6.199, 20.981], [0.041, 9.099, 24.177], [1.79, 6.511, 23.082], [0.038, 10.353, 22.593], [1.78, 1.014, 20.959], [1.747, 3.712, 20.42], [3.539, 10.348, 22.591], [0.041, 3.847, 24.179], [7.042, 2.374, 22.787], [1.788, 2.697, 24.603], [2.561, 0.387, 18.631], [8.778, 7.477, 19.259], [1.822, 8.945, 20.508], [0.514, 3.246, 15.231], [8.792, 7.948, 24.604], [2.046, 2.73, 17.278], [5.29, 10.389, 24.548], [6.819, 9.566, 20.557], [0.042, 7.63, 22.787], [8.813, 6.242, 20.932], [5.014, 1.125, 20.786], [8.789, 10.39, 24.552], [3.568, 10.184, 20.486], [8.792, 1.262, 23.077], [3.541, 9.097, 24.176], [0.011, 10.167, 20.511], [1.791, 7.951, 24.606], [3.967, 3.297, 19.001], [7.756, 5.62, 18.556], [7.043, 10.347, 22.592], [3.54, 7.623, 22.79], [4.856, 10.272, 18.417], [6.944, 8.026, 19.353], [4.535, 8.752, 16.01], [5.624, 1.754, 18.86], [0.04, 2.381, 22.784], [1.599, 2.11, 19.151], [2.194, 5.168, 16.788], [7.042, 7.624, 22.788], [8.788, 5.139, 24.549], [1.735, 7.407, 19.247], [8.937, 3.714, 20.613], [8.894, 8.946, 20.695], [5.291, 2.697, 24.601], [3.537, 5.096, 22.596], [0.069, 4.855, 20.481], [0.736, 0.837, 13.86], [7.038, 5.098, 22.593], [3.54, 2.374, 22.788], [5.289, 5.138, 24.551], [3.54, 3.846, 24.179], [8.792, 2.698, 24.605], [1.788, 1.263, 23.074], [5.074, 6.486, 14.486], [5.291, 7.948, 24.602], [7.041, 3.845, 24.177], [1.791, 5.14, 24.558], [6.692, 3.15, 19.81], [8.561, 2.269, 14.844], [0.633, 4.17, 16.809], [2.578, 0.301, 15.751], [6.951, 1.786, 15.697], [3.825, 3.644, 16.897], [6.18, 8.599, 14.644], [10.398, 1.042, 18.999], [10.138, 2.338, 13.766], [6.871, 4.524, 15.351], [0.112, 6.22, 18.958], [9.721, 5.317, 16.306], [9.42, 0.122, 16.518], [0.36, 8.529, 15.189], [4.813, 5.164, 16.96], [3.568, 6.738, 15.982], [9.986, 9.006, 16.756], [3.483, 9.875, 17.146], [10.408, 3.516, 18.516], [8.541, 7.794, 17.066], [5.736, 2.117, 14.237], [7.504, 2.284, 17.507], [2.431, 8.345, 17.484], [7.493, 6.824, 14.732], [10.47, 8.806, 18.641], [0.236, 7.601, 12.774]]}, "structure_after_r2SCAN": {"cell_angstrom": [10.5, 10.5, 30.0], "elements": "Si O Si Si Si O O O O Si O O Si O O O O O Si O O Si O O Si Si O Si O Si O O O O Si O O Si O Si O O O Si Si O Si Si Si O Si O O O Si O O O O O O O O Si O O O O O Si O O O Hf Hf Hf Hf Hf Hf O Hf O Hf O O O O O Hf Hf O O O O Hf O O O Hf O O O O O Hf O O O O Hf Hf Hf Hf O O O O O O O O Hf O Hf O O O Hf O O O O Hf O O O O Hf O Hf O O Hf O O O Ta O Ta Ta Lu O Ta O O O O O O Lu Ta Ta O O O O O O O O", "tags": "11110110001110111110001100100110001001000111100100111100011001000011011112122121111121212221122221111212121121221211221111211221112211222222122211111111111111111111111111", "positions_angstrom": [[0.435, 7.143, 11.219], [8.985, 1.925, 12.34], [6.406, 5.452, 14.189], [2.658, 7.916, 9.496], [8.864, 7.868, 6.553], [0.411, 3.578, 12.584], [1.913, 7.747, 10.915], [5.533, 2.681, 6.891], [7.373, 4.471, 6.251], [2.384, 2.802, 9.106], [3.344, 1.104, 13.413], [9.233, 3.89, 10.473], [5.694, 3.928, 11.625], [10.433, 10.126, 8.781], [5.157, 10.376, 10.732], [8.625, 1.282, 9.896], [9.665, 7.715, 10.368], [3.243, 1.603, 9.862], [8.204, 7.519, 9.644], [9.747, 3.645, 5.602], [7.304, 3.575, 8.695], [9.928, 2.061, 5.982], [3.588, 3.243, 14.985], [2.21, 9.16, 13.558], [4.35, 5.27, 9.01], [6.373, 3.944, 7.401], [3.236, 9.406, 9.426], [0.784, 9.171, 7.769], [3.167, 4.187, 8.891], [1.273, 7.866, 13.962], [0.626, 5.573, 10.91], [6.188, 0.344, 5.872], [8.029, 0.079, 7.717], [1.421, 7.861, 8.455], [0.248, 4.022, 11.032], [2.064, 2.247, 7.643], [4.922, 0.519, 8.224], [4.253, 2.415, 13.745], [10.311, 8.581, 6.632], [8.949, 4.845, 6.383], [3.718, 6.763, 9.09], [8.941, 0.772, 21.02], [6.51, 4.883, 12.683], [8.475, 4.569, 9.231], [4.112, 0.251, 9.582], [1.906, 10.106, 7.086], [2.13, 1.106, 6.509], [7.843, 1.554, 11.279], [5.07, 1.144, 6.724], [5.334, 5.141, 7.742], [6.342, 9.475, 11.378], [5.862, 8.664, 12.655], [4.955, 8.619, 20.86], [7.826, 5.945, 9.788], [7.746, 10.481, 6.111], [3.649, 1.097, 5.926], [9.071, 6.394, 5.878], [5.168, 4.823, 10.376], [4.398, 3.319, 12.41], [9.815, 1.931, 7.611], [0.899, 1.515, 5.511], [6.672, 2.685, 11.209], [9.45, 4.824, 7.94], [9.256, 0.728, 8.55], [8.181, 7.773, 8.038], [7.981, 8.925, 5.672], [2.161, 6.688, 14.503], [7.374, 0.126, 11.85], [8.751, 1.072, 5.394], [2.254, 0.159, 14.131], [7.092, 8.482, 10.308], [1.131, 3.086, 10.064], [3.311, 6.039, 18.994], [7.006, 8.782, 24.176], [7.798, 5.602, 16.577], [8.756, 6.198, 23.077], [5.254, 0.946, 23.075], [3.479, 4.683, 20.369], [5.254, 6.196, 23.078], [7.216, 0.31, 19.23], [7.125, 4.658, 20.449], [5.002, 1.897, 16.85], [8.616, 1.88, 19.32], [5.297, 5.388, 20.872], [1.753, 10.077, 24.546], [6.801, 10.324, 15.517], [0.009, 4.79, 22.598], [1.725, 5.931, 20.968], [0.005, 8.785, 24.177], [1.754, 6.196, 23.082], [0.002, 10.039, 22.593], [1.733, 0.731, 20.956], [1.715, 3.447, 20.415], [3.503, 10.034, 22.591], [0.005, 3.533, 24.179], [7.006, 2.06, 22.787], [1.752, 2.383, 24.602], [2.565, 0.177, 18.618], [8.722, 7.219, 19.265], [1.804, 8.676, 20.478], [0.481, 3.163, 15.245], [8.756, 7.634, 24.604], [1.988, 2.546, 17.296], [5.254, 10.075, 24.547], [6.782, 9.344, 20.529], [0.006, 7.315, 22.787], [8.78, 5.961, 20.924], [5.023, 0.824, 20.788], [8.753, 10.076, 24.551], [3.552, 9.901, 20.486], [8.756, 0.947, 23.076], [3.505, 8.783, 24.175], [-0.029, 9.886, 20.512], [1.755, 7.636, 24.605], [3.951, 3.069, 18.997], [7.677, 5.383, 18.582], [7.007, 10.033, 22.591], [3.504, 7.309, 22.789], [4.839, 10.013, 18.436], [6.918, 7.852, 19.272], [4.561, 8.535, 16.036], [5.597, 1.503, 18.833], [0.004, 2.067, 22.784], [1.551, 1.847, 19.153], [2.15, 4.993, 16.813], [7.006, 7.309, 22.788], [8.752, 4.825, 24.548], [1.704, 7.134, 19.232], [8.9, 3.432, 20.637], [8.85, 8.66, 20.714], [5.255, 2.383, 24.601], [3.501, 4.782, 22.595], [0.026, 4.58, 20.471], [0.76, 0.771, 13.865], [7.002, 4.783, 22.593], [3.504, 2.06, 22.788], [5.253, 4.824, 24.551], [3.504, 3.531, 24.178], [8.756, 2.384, 24.604], [1.752, 0.948, 23.073], [5.068, 6.302, 14.484], [5.255, 7.634, 24.602], [7.005, 3.531, 24.176], [1.755, 4.826, 24.558], [6.655, 2.87, 19.832], [8.587, 2.082, 14.88], [0.583, 4.007, 16.867], [2.606, 0.119, 15.735], [6.948, 1.62, 15.67], [3.778, 3.411, 16.896], [6.184, 8.415, 14.625], [10.368, 0.765, 19.009], [10.149, 2.261, 13.755], [6.85, 4.329, 15.315], [0.092, 5.936, 18.926], [9.614, 5.087, 16.386], [9.307, -0.094, 16.602], [0.313, 8.4, 15.198], [4.785, 4.924, 16.951], [3.568, 6.53, 16.001], [9.914, 8.799, 16.778], [3.48, 9.655, 17.134], [10.349, 3.252, 18.545], [8.482, 7.563, 17.047], [5.736, 1.988, 14.221], [7.438, 2.096, 17.506], [2.423, 8.13, 17.491], [7.494, 6.632, 14.707], [10.42, 8.539, 18.653], [0.22, 7.484, 12.784]]}, "run_times": ["melt and quench of 2 cells with the learned potential PET-MAD, 64 runs (170 atoms): 3,289 to 6,056 s each on 4 vCPUs (AMD EPYC, Intel Xeon).", "r²SCAN relaxation, 127 runs (170 atoms): 133 to 1,243 s each on 16 vCPUs (AMD EPYC, Intel Xeon).", "HSE06 single point, 4 runs (170 atoms): 658 to 1,104 s each on 16 vCPUs (AMD EPYC, Intel Xeon)."]}